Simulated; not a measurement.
{"formula": "Sr2Pd4GeAs3", "space_group": "P-4m2", "property": "electric field gradients and quadrupole couplings", "method": {"name": "r²SCAN", "program": "dft", "known_error": "In our tests on 74 crystals, 83 quadrupole couplings of various elements lay typically 10% from the measured ones, and within 25% four times in five, though small ones can be far off."}, "notes": ["The gradients are for atoms at rest. Vzz is the tensor's principal value of largest size. A coupling is the size of eQVzz/h, for the isotope's tabulated quadrupole moment Q (Stone, IAEA, INDC(NDS)-0833, 2021). A site's number counts its element's sites in the structure's order."], "caution": "Some of these results are doubtful; see the notes after them.", "values": {"sites": {"Sr": {"Vzz_1e21_V_per_m2": -1.18, "asymmetry": 0.82, "isotope": "87Sr", "quadrupole_coupling_size_MHz": 8.69, "highest_NQR_line_MHz": 1.37}, "Pd1": {"Vzz_1e21_V_per_m2": null}, "Pd2": {"Vzz_1e21_V_per_m2": null}, "Pd3": {"Vzz_1e21_V_per_m2": null}, "Ge": {"Vzz_1e21_V_per_m2": -11.7, "asymmetry": 0.0, "isotope": "73Ge", "quadrupole_coupling_size_MHz": 55.4, "highest_NQR_line_MHz": 9.23}, "As1": {"Vzz_1e21_V_per_m2": -9.47, "asymmetry": 0.0, "Vzz_axis": "along c", "isotope": "75As", "quadrupole_coupling_size_MHz": 71.2, "highest_NQR_line_MHz": 35.6}, "As2": {"Vzz_1e21_V_per_m2": 3.29, "asymmetry": 0.82, "Vzz_axis": "along c (towards a neighbouring Pd)", "isotope": "75As", "quadrupole_coupling_size_MHz": 24.8, "highest_NQR_line_MHz": 13.7}}}, "structure": {"cell": {"a": 4.399, "c": 10.268}, "sites": [["Sr", "2g", 0, 0.5, 0.2483], ["Pd", "1a", 0, 0, 0], ["Pd", "1b", 0.5, 0.5, 0], ["Pd", "2g", 0, 0.5, 0.625], ["Ge", "1c", 0.5, 0.5, 0.5], ["As", "1d", 0, 0, 0.5], ["As", "2g", 0, 0.5, 0.8696]], "relaxed_in": "r²SCAN", "starting_structure": "a calculated one from the Alexandria database"}, "ground_state": {"method": "r²SCAN", "program": "dft", "energy_above_hull_meV_per_atom": 46, "magnetic_order": "none"}, "notes_on_the_results": {"notes": ["In 10²¹ V/m², Vzz comes out as +2.76 (asymmetry 0.00) at Pd1, +1.9 (asymmetry 0.00) at Pd2 and +2.4 (asymmetry 0.16) at Pd3. That isn't given as a value, since it's what is left of large parts that cancel, on which our codes have disagreed.", "By Löwdin's projections, As1's p orbital along the axis of Vzz holds 1.29 electrons, and the two across it 1.12 each on average; As2's p orbital along the axis of Vzz holds 1.18 electrons, and the two across it 1.25 each on average. These counts move charge from anions to cations, so they compare only between sites with like neighbours, and to about 0.03 electron. In our tests an imbalance of under 0.2 electron followed the gradient poorly.", "At Sr and Ge, a coarser mesh of k-points may change the gradient by up to a quarter, or by 0.04 × 10²¹ V/m² where it is small.", "Where the asymmetry is near 1, Vzz's sign and axis say little."]}, "run_times": {"this_property": ["r²SCAN single point with electric field gradients, 2 runs (10 atoms): 20 s (968 k-points) and 39 s (1,960 k-points) on 16 vCPUs (AMD EPYC).", "r²SCAN single point (10 atoms, 432 k-points): 52 s on 4 vCPUs (AMD EPYC).", "Together these used 19 vCPU-minutes."]}}